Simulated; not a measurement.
{"formula": "Ca2TaVO6", "space_group": "P-1", "property": "effective masses", "method": {"name": "r²SCAN+U without spin–orbit coupling or phonons, as the bare bands' conductivity masses, averaged over each edge's carriers at 300 K", "program": "The DFT code and BoltzTraP2 26.3.1"}, "notes": ["A carrier's mass is the harmonic mean over directions.", "The distance to the next band is the least at one k-point, among the states within 0.1 eV of the edge.", "The moments are held in their order, which a real crystal may have lost at 300 K. Another order, even of nearly the same energy, can halve or double a heavy mass.", "Values are capped at 50 mₑ. A heavier mass is only rough, and the interpolation's noise can make it far too light.", "These masses can depend strongly on the U, and with the same U two codes differed by a quarter in one of our tests. Real carriers in such a crystal may hop as small polarons, which are left out.", "The remaining notes are on the crystal's structure and ground state.", "In our tests on oxides, the gap in r²SCAN with a U missed measured ones by 0.5 eV on average, and was about as often too wide as too narrow.", "r²SCAN+U can choose the wrong magnetic order, or give one to a crystal that really has none.", "With a U, an order of the d orbitals can distort a crystal far more than it really does."], "caution": "Some of these results are doubtful; see the notes after them.", "structure": {"cell": {"a": 5.434, "b": 5.595, "c": 7.693, "alpha": 90.08, "beta": 90.12, "gamma": 90.15}, "sites": [["Ca", "2i", 0.0089, 0.5409, 0.2499], ["Ca", "2i", 0.4867, 0.0611, 0.2505], ["Ta", "1a", 0, 0, 0], ["Ta", "1b", 0, 0, 0.5], ["V", "1e", 0.5, 0.5, 0], ["V", "1h", 0.5, 0.5, 0.5], ["O", "2i", 0.0928, 0.0279, 0.7502], ["O", "2i", 0.1965, 0.2865, 0.0489], ["O", "2i", 0.1995, 0.2899, 0.4537], ["O", "2i", 0.289, 0.802, 0.4545], ["O", "2i", 0.2917, 0.7982, 0.0446], ["O", "2i", 0.4172, 0.5239, 0.75]], "relaxed_in": "r²SCAN+U (U = 1 eV on V)", "starting_structure": "a calculated one from the Materials Project"}, "values": {"electron_mass_mₑ": 17, "electron_masses_by_direction_mₑ": {"at 2° from c": 7.5, "at 6° from a": 30, "at 6° from the normal to the ac plane": "over 50"}, "electron_density_of_states_mass_mₑ": 14, "effective_density_of_conduction_states_at_300_K_per_cm3": 1.3e+21, "distance_to_the_next_conduction_band_of_its_spin_eV": 0.01, "hole_mass_mₑ": 3.4, "hole_masses_by_direction_mₑ": {"along c": 1.1, "at 7° from a": "over 50", "at 7° from the normal to the ac plane": "over 50"}, "hole_density_of_states_mass_mₑ": 11, "effective_density_of_valence_states_at_300_K_per_cm3": 8.9e+20, "distance_to_the_next_valence_band_of_its_spin_eV": 0.03}, "ground_state": {"method": "r²SCAN+U", "program": "dft", "energy_above_hull_meV_per_atom": 14, "magnetic_order": "antiferromagnetic"}, "notes_on_the_results": {"notes": ["Electrons: 7.47 mₑ at 2° from c, 30.5 at 6° from a and 210 at 6° from the normal to the ac plane, with a harmonic mean of 17.5. Their density-of-states mass, with all bands and valleys, is 13.5 mₑ. At the edge's own wavevector, the next band of its spin lies 0.20 eV higher. Among the states within 0.1 eV of the edge, that vertical distance falls to about 0.01 eV.", "Holes: 1.15 mₑ along c, 500 at 7° from a and 1800 at 7° from the normal to the ac plane, with a harmonic mean of 3.44. Their density-of-states mass, with all bands and valleys, is 10.8 mₑ. At the edge's own wavevector, the next band of its spin lies 0.04 eV lower. Among the states within 0.1 eV of the edge, that vertical distance falls to about 0.03 eV.", "The gap of these bands, 1.35 eV, is well under HSE06's, 2.72, but HSE06 can overstate the gaps of such compounds, so either may be the nearer.", "The magnetic cell is twice as large as the crystal's primitive cell. That folds the bands, so the next band can be the same one, brought from another wavevector.", "The remaining notes are on the crystal's structure and ground state.", "The crystal's structure is within 0.1 Å of space group P2_1/m.", "The crystal's relaxation began in space group P2_1/m with 20 atoms in the primitive cell, and didn't keep that symmetry.", "The crystal lies 14 meV per atom above another structure of this formula, one from Alexandria in space group P2_1/c."], "on_the_method": {"known_error": "We have no test on magnets or on bands as narrow as its electrons' and holes', whose masses depend strongly on the functional and the U, and whose real carriers often hop as small polarons."}}, "run_times": {"this_property": ["r²SCAN+U single point with band energies, 6 runs (40 atoms, 84 k-points, spin-polarised): from 50 s (bands at 1 k-point) to 4.4 min (bands at 268 k-points) on 16 vCPUs, summing to 19 min.", "BoltzTraP2, band interpolation and Boltzmann transport (40 atoms, 12 bands, 589 irreducible k-points): 7 s on 4 vCPUs (AMD EPYC).", "Together these used 5.2 vCPU-hours."]}}